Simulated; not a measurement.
{"formula": "BaPdBiSb", "space_group": "Cmcm", "property": "optical response and colour of a metal", "method": {"name": "r²SCAN+rVV10", "program": "dft", "known_error": "In our tests on 21 metals, its reflectance near 633 nm missed the measured one by 4 percentage points in the median, but by 19 to 28 in copper, TiN and AuAl₂, and in an earlier test by 38 in VN."}, "notes": ["The spectrum is that of independent particles, without local fields or spin–orbit coupling. The free electrons' damping isn't calculated, but taken as 0.1 eV. The transitions between bands are smeared by 0.1 eV, and their lifetimes, which would smooth peaks and dips, are left out.", "A reflectance is a flat surface's at normal incidence, and the colour is that of its mirror reflection in daylight. They and ε are means over polarisations. The film is free-standing and has that mean ε, and the sunlight is AM1.5G. The sphere is far smaller than the wavelength, and a value for a range is a mean over photon energy.", "The lowest plasmon is taken as the first energy at which ε₁ rises through zero with an ε₂ under 2, or under 5 if that zero is sharp. The strongest peak of energy loss can lie far higher. Over 8 eV ε₁ often grazes zero, so the plasmon can be many eV wide, and another zero could have counted. Its energy hasn't been tested against measurement."], "values": {"unscreened_plasma_energy_of_free_electrons_eV": 3.61, "least_unscreened_plasma_energy_over_polarisations_eV": 2.19, "polarisation_of_plasmon_and_onset": "along c", "lowest_plasmon_eV": 10.87, "interband_onset_eV": null, "reflectance_percent": {"450 nm": 39, "550 nm": 42, "633 nm": 52, "650 nm": 54}, "permittivity_at_633_nm": {"ε1": -1.3, "ε2": 11}, "interband_ε2": {"0.5 eV": 62, "0.75 eV": 34, "1 eV": 22, "1.25 eV": 16, "1.5 eV": 14, "2 eV": 11, "3 eV": 9.0, "5 eV": 7.3}, "plasmonic_quality_−ε1/ε2_at_633_nm": 0.11, "colour_CIELAB": {"L*": 72, "a*": 6, "b*": 6, "C*": 9}, "sunlight_absorbed_by_an_opaque_piece_percent": 45, "daylight_through_a_10_nm_film_percent": 41, "width_of_hyperbolic_range_eV": 0.0, "absorption_of_a_small_sphere_in_water_um2_per_um3": {"400 to 700 nm": 23, "700 to 1350 nm": 7.2}, "mean_interband_ε2_from_800_to_2500_nm": 26}, "structure": {"cell": {"a": 4.947, "b": 18.883, "c": 5}, "sites": [["Ba", "4c", 0, 0.1041, 0.25], ["Pd", "4c", 0, 0.3201, 0.25], ["Bi", "4c", 0, 0.7494, 0.25], ["Sb", "4c", 0, 0.4593, 0.25]], "relaxed_in": "r²SCAN+rVV10", "starting_structure": "a calculated one from the Open Quantum Materials Database"}, "ground_state": {"method": "r²SCAN+rVV10", "program": "dft", "energy_above_hull_meV_per_atom": 17, "magnetic_order": "none"}, "notes_on_the_results": {"notes": ["The free electrons' plasma energy is 3.61 eV (3.6 along a, 2.2 along b and 4.6 along c). The plasmon is given for light polarised along c, where the crystal conducts best. That polarisation's ε₁ first rises through zero at 3.57 eV, but with an ε₂ of 7.4 that is too damped to count as a plasmon. The lowest zero that is sharp, or has little loss, is the plasmon at 10.87 eV.", "For light polarised along c, the ε₂ of the transitions between bands is already over 1 at 0.3 eV, the lowest energy that is looked at, so no onset is given. A clear window, in which it stays under 1 just above the plasmon, is looked for only where the plasmon lies under 5 eV.", "At 633 nm, by axis, ε is −2.5 + 6.8i along a, 6.7 + 17i along b and −8.0 + 9.1i along c. Depending on the polarisation, it reflects 46% along a, 47% along b and 64% along c, a contrast of 19 points by the unrounded values.", "The absorption of a small sphere of it in water has no strong, clear peak between 0.5 and 5 eV, but rises to 63 μm² per μm³ by 5 eV. The sphere's plasmon needs ε₁ near −3.5 and a small ε₂.", "From 0.70 eV to 3.57 eV, ε₁ is negative for one polarisation and positive for another, and that is the widest of several such stretches. But to count as hyperbolic it has to be larger in size than ε₂ in both, and no such range is 0.05 eV wide. Within that stretch it comes nearest at 1.28 eV, where ε is −11 + 11i along a, 8.8 + 16i along b and −22 + 20i along c."]}, "run_times": {"this_property": ["r²SCAN+rVV10 single point with independent-particle optics (8 atoms, 280 k-points, 140-point k-mesh for the optics, 144 bands, k·p interpolation between the k-points): 1.9 min on 4 vCPUs (AMD EPYC)."]}}